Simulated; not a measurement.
{"formula": "CuMg2GaSe4", "space_group": "I-42m", "property": "point defect", "of": {"defect": "F on Se's site"}, "method": {"name": "HSE06 supercell at one k-point, with the atoms held where r²SCAN left them after a search in PBEsol, and corrected for its size", "program": "VASP 6.6.1, with our DFT code for the band gap and the permittivities, and pydefect 0.10.1 for the correction"}, "notes": ["Charges from +1 to −3 were calculated, in a supercell of 48 atoms whose images lie 10.8 Å apart. There, at one mean-value k-point, away from Γ, VASP relaxed 19 defect structures with PBEsol, and then, with r²SCAN, the best at each charge that the defect held. A relaxation stops, often at its first step in the second functional, once it is predicted to gain under 4 meV more in the first or 8 meV in the second, and that gain is counted. One that runs out of steps may have up to 50 meV left. The size correction (after Kumagai and Oba) uses a static permittivity of 8.4 to 8.6 by axis.", "Only the nearest neighbours are listed, so longer bonds may be left out.", "The remaining notes are on the crystal's structure and ground state.", "r²SCAN puts Cu's and Ag's filled d levels too high, so such a compound's gap is typically 0.6 to 1.1 eV too narrow, and can close."], "caution": "Some of these results are doubtful; see the notes after them.", "structure": {"cell": {"a": 5.779, "c": 11.509}, "sites": [["Cu", "2a", 0, 0, 0], ["Mg", "4d", 0, 0.5, 0.25], ["Ga", "2b", 0, 0, 0.5], ["Se", "8i", 0.2481, 0.2481, 0.3837]], "relaxed_in": "r²SCAN", "starting_structure": "a calculated one, made by putting other elements into a structure from the Materials Project or the Crystallography Open Database and relaxing it with the learned potential PET-OMat"}, "values": {"host_band_gap_eV": 2.21, "stable_charges": [1, 0, -1], "transition_levels": [{"charges": "+1/0", "above_valence_band_eV": 1.6, "below_conduction_band_eV": 0.62}, {"charges": "0/-1", "above_valence_band_eV": 1.65, "below_conduction_band_eV": 0.56}]}, "ground_state": {"method": "r²SCAN", "program": "our DFT code", "energy_above_hull_meV_per_atom": 30, "magnetic_order": "none"}, "notes_on_the_results": {"notes": ["VASP then ran HSE06 on four of the defect's structures and on the perfect cell, with the atoms held. Those are the states that were stable in r²SCAN or might become so, and the hybrid hasn't tested any other charge. The valence-band top is the perfect cell's highest level, moved by r²SCAN's step from its k-point to the true top, and the gap of 2.2 eV is HSE06's by our DFT code.", "As the Fermi level rises through the gap, the defect's charge goes from +1 to 0, then −1. (+1/0) lies 1.60 eV above the valence-band top and 0.62 eV below the conduction-band bottom. (0/−1) lies 1.65 eV above the valence-band top and 0.56 eV below the conduction-band bottom.", "Counting from the valence-band top, the study from r²SCAN's energies, in the same gap, has (+1/0) at 1.33 eV; (0/−1) unsettled at 1.76 eV. That study's energy at a charge of 0 isn't plain r²SCAN's, whose self-interaction tends to spread a carrier. The trapped electron's energy is taken from its orbital, as calculated in the same structure without that carrier. Not all of that study's levels are settled.", "At a charge of +1, it has 2 Mg at 1.91 Å, where Se had 1 Ga at 2.43 Å, 1 Cu at 2.46 Å and 2 Mg at 2.56 Å (of which 1 Cu is now 3.85 Å away and 1 Ga is now 3.55 Å away), and lies 0.9 Å off the site. At a charge of 0, with one unpaired electron and 48% of the atoms' spin on one Ga, it has 2 Mg at 1.90 Å, where Se had 1 Ga at 2.43 Å, 1 Cu at 2.46 Å and 2 Mg at 2.56 Å (of which 1 Cu is now 3.84 Å away and 1 Ga is now 3.06 Å away), and lies 1.0 Å off the site. At a charge of −1, it has 2 Mg at 1.86 to 1.90 Å, where Se had 1 Ga at 2.43 Å, 1 Cu at 2.46 Å and 2 Mg at 2.56 Å (of which 1 Cu is now 3.49 Å away and 1 Ga is now 3.08 Å away), and lies 1.2 Å off the site.", "With self-interaction taken out, the study in r²SCAN traps an electron 0.88 eV from the conduction-band bottom, at a charge of 0. Methods can differ by half an eV or more on such a carrier, even on one structure.", "The charge 0 is stable by only 0.02 eV, which is within this method's error, so it may not be stable at all."], "on_the_method": {"known_error": "Twenty donors' levels were 0.13 eV from measured ones on average, but the eight deeper than 0.1 eV were 0.3 off and the worst 1.2."}}, "run_times": {"this_property": ["Our DFT code, r²SCAN single point (8 atoms, 75 k-points): 12 s on 4 vCPUs (Intel Xeon Platinum 8488C).", "Our DFT code, HSE06 single point with band energies (8 atoms, 75 k-points, bands at 2 k-points): 62 s on 16 vCPUs (AMD EPYC).", "Our DFT code, r²SCAN single point with band energies (8 atoms, 5×5×5 k-mesh, bands at 4 k-points): 7 s on 4 vCPUs (Intel Xeon 6975P-C).", "Our DFT code, r²SCAN DFPT Γ-point phonons, permittivity and Born charges with their ground state (8 atoms, 147 k-points, further k-points of its own for the field's response): 2.2 min on 4 vCPUs (Intel Xeon 6975P-C).", "pydefect, finite-size charge corrections, 26 runs: 2 to 3 s each on 4 vCPUs (AMD EPYC), summing to 60 s.", "Its runs, timed or not, include those on the perfect crystal, and the semilocal search for the defect's structures."]}}